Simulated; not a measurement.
{"formula": "Cs3NaNp2Te6", "space_group": "C2/m", "property": "Mössbauer parameters", "of": {"nucleus": "237Np"}, "method": {"name": "r²SCAN+rVV10", "program": "dft", "known_error": "In our tests its isomer shifts missed 6 measured ones by 6 mm/s on average, of a range of 92."}, "notes": ["The parameters are for atoms at rest. They are calculated with harder PAW data than usual. Velocities are for the γ ray of 59.54 keV. The coupling is eQVzz, for the ground level's tabulated quadrupole moment Q of +3886 mb (Stone, IAEA, INDC(NDS)-0833, 2021).", "The isomer shift is against NpAl₂, from the density at the nucleus by a straight line that is fitted to the measured shifts of 6 sites. So few sites, of which only one is in a metal, make the known error itself unsure. The one of Np(VI) was missed by 16 mm/s when it was left out of the fit. We haven't compared this nucleus's calculated couplings with measured ones.", "Spin–orbit coupling is left out, which can move the gradients at and beside Np and Te. In our tests it moved some heavy elements' by next to nothing, and Bi's in Bi₂Se₃ by over half.", "The gradients are those of the magnetic state, whose order, uneven filling of the orbitals or slight distortion can give a site a gradient or an asymmetry that the structure's symmetry forbids.", "The remaining notes are on the crystal's structure and ground state.", "A partly filled 5f shell has several states in r²SCAN, and a calculation can end in one that is up to 0.1 eV per atom above the lowest, with another gap and another ranking of the magnetic orders.", "The ground state's moments on neptunium are the spins alone, without the orbital moments that spin–orbit coupling brings. The real moments on neptunium, and their order, may be quite different, or they may vanish.", "With moments on an open 5f shell, the gap in r²SCAN+rVV10 was typically one to two thirds of HSE06's in our tests, both without spin–orbit coupling, which may narrow them.", "With spin–orbit coupling a gap in r²SCAN+rVV10 is usually too narrow, so it needn't be nearer the real one than the gap without.", "r²SCAN+rVV10 can choose the wrong magnetic order, or give one to a crystal that really has none."], "caution": "The crystal's structure or ground state is in some doubt; see the notes after the results.", "structure": {"cell": {"a": 7.955, "b": 13.758, "c": 9.175, "beta": 106.55}, "sites": [["Cs", "2a", 0, 0, 0], ["Cs", "4g", 0, 0.3451, 0], ["Na", "2d", 0, 0.5, 0.5], ["Np", "4h", 0, 0.1679, 0.5], ["Te", "4i", 0.2092, 0, 0.6863], ["Te", "8j", 0.2424, 0.3222, 0.6942]], "relaxed_in": "r²SCAN+rVV10", "starting_structure": "a calculated one from the Alexandria database"}, "values": {"sites": {"Np": {"isomer_shift_mm_per_s": 4, "quadrupole_coupling_mm_per_s": null}}}, "ground_state": {"method": "r²SCAN+rVV10", "program": "dft", "energy_above_hull_meV_per_atom": 35, "magnetic_order": "antiferromagnetic"}, "notes_on_the_results": {"notes": ["At Np the calculation gives a quadrupole coupling eQVzz of +5.58 mm/s, from Vzz = +2.85 at 60° to its shortest bond (to Te) and η = 0.53, with Vzz in 10²¹ V/m².", "No quadrupole coupling is given as a value, since the f shell may be partly filled, and this calculation can't be relied on for which of its orbitals are filled.", "No hyperfine field is given, since at Np it usually comes mostly from the 5f electrons' orbital moment, which needs spin–orbit coupling.", "The remaining notes are on the crystal's structure and ground state.", "The ground state's band edges weren't searched for again with spin–orbit coupling, so its gap with that may be too wide."]}, "run_times": {"this_property": ["r²SCAN+rVV10 single point with electric field gradients (24 atoms, 48 k-points, spin-polarised, 800 eV cutoff): 43 min on 32 vCPUs (Intel Xeon)."]}}